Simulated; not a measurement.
{"formula": "SrGe2", "space_group": "P-3m1", "property": "relaxed structure and ground state", "method": {"name": "r²SCAN0", "program": "dft", "in_general": "The crystal is relaxed with density functional theory in a plane-wave PAW code, using r²SCAN0, a hybrid of r²SCAN with a quarter of exact exchange, with spin. DFT starts from a learned potential's guess (PET-MAD or PET-OMat) where that lies near the starting structure, and from the starting structure too where the guess goes far. A few collinear magnetic orders are tried wherever a moment survives, and the relaxation keeps the starting symmetry unless such an order lowers it. All this is at 0 K, for perfectly ordered crystals, without zero-point energy, spin–orbit coupling, a Hubbard U or long-range dispersion forces. Here r²SCAN relaxes each crystal first and searches its magnetic orders. r²SCAN0 then relaxes it again on a coarser k-mesh, and its energy is corrected to the usual mesh by the change that r²SCAN shows between the two. In HSE06, where we tested it, that leaves an error of about 2 meV per atom in an insulator, and up to 20 in a metal. Where both functionals give a crystal no moments and a gap of over 0.15 eV, and r²SCAN shows that the coarser mesh displaces its structure, that is corrected in the same way."}, "values": {"volume_Å3_per_atom": 25.1, "density_g_per_cm3": 5.14, "formation_energy_eV_per_atom": -0.558, "magnetic_order": "none"}, "structure": {"cell": {"a": 4.092, "c": 5.192}, "sites": [["Sr", "1a", 0, 0, 0], ["Ge", "2d", "1/3", "2/3", 0.4053]], "relaxed_in": "r²SCAN0", "starting_structure": "a measured one from the Crystallography Open Database", "before_relaxation": {"space_group": "P-3m1", "cell": {"a": 4.104, "c": 5.165}, "sites": [["Sr", "1a", 0, 0, 0], ["Ge", "2d", "1/3", "2/3", 0.406]]}}, "measured": ["Measured at an unlisted temperature: a = 4.104 Å and c = 5.165 Å (Zeitschrift für Naturforschung B 34, 524, 1979; COD 7221212). That crystal was made under high pressure. The relaxed volume is 0.1% smaller. In the measured cell, the relaxed fractional coordinates put every atom within 0.01 Å of its measured place."], "notes_on_the_results": {"notes": ["Relaxed SrGe₂: space group P-3m1, 3 atoms in the primitive cell, 25.10 Å³ per atom, 5.14 g/cm³", "Neighbours: Sr has 6 Ge at 3.16 Å [octahedron, angles 81 to 99°]. Ge has 3 Ge at 2.56 Å and 3 Sr at 3.16 Å.", "Formation energy: −0.558 eV per atom, from fcc Sr (space group Fm-3m, ferromagnetic in the lowest state that our search found in r²SCAN0, unlike the real metal) and Ge (space group Fd-3m).", "Magnetism: no moments.", "r²SCAN had relaxed the crystal to 25.37 Å³ per atom.", "Band gap (r²SCAN0): not settled. The run ends with no gap, but an unscreened hybrid keeps a slight overlap of bands that its start had, so a gap of a few tenths of an eV isn't ruled out."]}, "run_times": {"this_calculation": ["r²SCAN single point, 5 runs (3 atoms): from 3 s (144 k-points, spin-polarised) to 10 s (3,328 k-points) on 4 vCPUs, summing to 25 s.", "r²SCAN relaxation, 2 runs (3 atoms): 4 s (288 k-points, 6 steps) and 5 s (486 k-points, 5 steps) on 4 vCPUs (AMD EPYC).", "r²SCAN relaxation (3 atoms, 3,328 k-points, 6 steps): 14 s on 16 vCPUs (AMD EPYC).", "r²SCAN0 relaxation (3 atoms, 288 k-points, 6 steps): 40 s on 16 vCPUs (AMD EPYC).", "r²SCAN single point with band energies, 3 runs (3 atoms, 800 k-points): from 7 s (bands at 18 k-points) to 10 s (bands at 359 k-points) on 4 vCPUs (Intel Xeon), summing to 24 s.", "r²SCAN single point with band energies (3 atoms, 800 k-points, bands at 1,135 k-points): 5 s on 16 vCPUs (AMD EPYC).", "r²SCAN0 single point (3 atoms, 243 k-points): 8 s on 16 vCPUs (AMD EPYC).", "r²SCAN0 single point with band energies, 2 runs (3 atoms, 243 k-points): 9 s (bands at 14 k-points) and 10 s (bands at 4 k-points) on 16 vCPUs (AMD EPYC).", "Together these used 27 vCPU-minutes."]}}